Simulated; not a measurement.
{"formula": "Mg16GaAl12", "space_group": "I-43m", "property": "orbital make-up of the electronic states", "method": {"name": "r²SCAN, with Löwdin's projections of the states", "program": "our DFT code", "known_error": "In our tests on 61 crystals, our DFT code and VASP agreed within 0.05 eV on a centre and 1 point on a share nine times in ten, but another choice of orbitals often changes a share by 10 to 60% of itself, and typically moves a centre by 0.1 eV, or by 0.3 for an early metal's d and 0.7 for a metal's p."}, "notes": ["Our DFT code projects the states on free atoms' orbitals, made orthogonal by Löwdin's method, and our own script averages over energy, so counts and shares are approximate.", "A shell's centre is the mean energy of the middle 80% of its filled states, over all its element's atoms, and its marks are the means around their 10% and 90% points. Its count includes its share of the bonds, so a formally empty shell has one too.", "Energies are from the Fermi level, and states are counted down to −17 eV. A shell may have gaps between its marks, so its centre is a mean and needn't be a level. Weight in a distant band can pull a mark far out, and the centre too.", "Densities of states are of both spins, and are converged to about 5%, except beside narrow peaks and in dips. Those at the Fermi level are averaged over about 0.1 eV, so beside a steep edge they take in its tail."], "caution": "Some of these results are doubtful; see the notes after them.", "structure": {"cell": {"a": 10.456}, "sites": [["Mg", "8c", 0.1664, 0.1664, 0.1664], ["Mg", "24g", 0.1431, 0.1431, 0.4565], ["Ga", "2a", 0, 0, 0], ["Al", "24g", 0.0912, 0.0912, 0.7233]], "relaxed_in": "r²SCAN", "starting_structure": "a calculated one from the Materials Project"}, "values": {"filled_shells": {"Ga 4s": {"electrons_per_atom": 1.6, "centre_eV": -4.85, "lower_mark_eV": -9.6, "upper_mark_eV": -1.1}, "Ga 4p": {"electrons_per_atom": 1.9, "centre_eV": -4.2, "lower_mark_eV": -8.3, "upper_mark_eV": -0.7}, "Al 3p": {"electrons_per_atom": 3.0, "centre_eV": -3.27, "lower_mark_eV": -6.7, "upper_mark_eV": -0.9}}, "states_at_the_fermi_level_per_eV_per_atom": 0.33, "mean_states_per_eV_per_atom_in_ranges_from_the_fermi_level": {"−1.5 to 0 eV": 0.33, "−0.3 to 0 eV": 0.28, "0 to 0.3 eV": 0.42, "0 to 1.5 eV": 0.42}, "shares_at_the_fermi_level_percent": {"Al 3p": 37, "Ga 4p": 5, "Ga 4s": 1, "the rest": 58}, "states_at_the_fermi_level_per_eV_per_atom_of_its_element": {"Ga 4s": 0.089, "Ga 4p": 0.46, "Al 3p": 0.29}}, "ground_state": {"method": "r²SCAN", "program": "our DFT code", "energy_above_hull_meV_per_atom": 31, "magnetic_order": "none"}, "notes_on_the_results": {"notes": ["Within 1.5 eV of the Fermi level the density of states, per eV and atom and averaged over about 0.1 eV, is highest (0.48) at +0.85 eV. Within 1.5 eV of the Fermi level it is lowest (0.23) at −0.65 eV.", "The rest of the states lies in shells that aren't named, such as most elements' outer s, or in no orbital, as between the atoms. At the Fermi level it is so large that the named shells are a poor description. Most metals' empty p shells aren't projected on, so their neighbours' counts and shares take in part of that weight.", "The remaining notes are on the crystal's structure and ground state.", "Another structure of this formula, one from the Materials Project in space group Cm, lies 18 meV per atom below the crystal."]}, "run_times": {"this_property": ["Our DFT code, r²SCAN single point with density of states (29 atoms, 5×5×5 k-mesh, 9×9×9 k-mesh for the density of states): 1.8 min on 16 vCPUs (Intel Xeon)."]}}